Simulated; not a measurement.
{"formula": "La6Si7Br3", "space_group": "Pmmn", "property": "Bader charges", "method": {"name": "r²SCAN, with Bader's analysis of the density", "program": "our DFT code", "known_error": "In our tests on over 100 crystals, our DFT code's and VASP's mean charges of an element differed by 0.01 e in the median, and by about 0.3 e at most, in perchlorates, where our DFT code's match a calculation with all the electrons."}, "notes": ["Sites are numbered by element in the order of the structure's list, and are given only where an element's atoms differ by 0.05 e or more.", "A Bader charge is not an oxidation state: in a salt it's usually smaller, and in an alloy it also counts how the atoms share the space.", "Our own script averages the atoms' charges, and gives any maximum of the density on a bond between two like atoms of a non-metal or metalloid to those atoms.", "Electrons between the atoms, as in an electride, count as an atom's unless the density has a maximum there."], "structure": {"origin_choice": 2, "cell": {"a": 4.154, "b": 16.99, "c": 11.913}, "sites": [["La", "2a", 0.25, 0.25, 0.1568], ["La", "2b", 0.25, 0.75, 0.1416], ["La", "4e", 0.25, 0.5056, 0.1434], ["La", "4e", 0.25, 0.631, 0.4341], ["Si", "2a", 0.25, 0.25, 0.6544], ["Si", "4e", 0.25, 0.1263, 0.7556], ["Si", "4e", 0.25, 0.1255, 0.9582], ["Si", "4e", 0.25, 0.6269, 0.9356], ["Br", "2b", 0.25, 0.75, 0.6382], ["Br", "4e", 0.25, 0.0578, 0.3928]], "relaxed_in": "r²SCAN", "starting_structure": "a calculated one from the Materials Project"}, "values": {"mean_charges_e": {"La": 1.5, "Si": -0.95, "Br": -0.78}, "charges_of_unlike_sites_e": {"La1": 1.51, "La2": 1.42, "La3": 1.46, "La4": 1.58, "Si1": -1.06, "Si2": -1.0, "Si3": -0.86, "Si4": -0.95}, "mean_basin_volumes_Å3": {"La": 23.3, "Si": 24.9, "Br": 35.4}}, "ground_state": {"method": "r²SCAN", "program": "our DFT code", "energy_above_hull_meV_per_atom": 0, "magnetic_order": "none"}, "run_times": {"this_property": ["Our DFT code, r²SCAN single point with Bader charges (32 atoms, 108 k-points): 38 s on 16 vCPUs (AMD EPYC)."]}}